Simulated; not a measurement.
{"material": "amorphous Si₆₅Mg₃₅ oxynitride with 17% N", "family": "silicate glasses and oxynitrides", "design": {"base": "Si", "second": "Mg", "second_percent": 35, "third": null, "third_percent": 0, "fourth": null, "fourth_percent": 0, "nitrogen": 17}, "nominal_atomic_percent": {"Mg": 13.88, "N": 10.26, "O": 50.07, "Si": 25.79}, "method": "The learned potential PET-MAD-S 1.6 cooled 6 melts of about 98 atoms (starting temperature 3800 to 4300 K) at 83 to 95 K/ps, with its pressure corrected to DFT's, to 45% of their starting temperature, and then to 300 K in a few ps. r²SCAN+rVV10 then relaxed each glass's atoms and volume at 0 K. Springs kept the hot anions from pairing. So fast a quench leaves more disorder than a real glass has, and the composition may really crystallise or unmix. VASP then calculated the cells in r²SCAN+rVV10 at one k-point, without spin. A cell counts as relaxed if no force is over 0.15 eV/Å. A learned potential proposes how the ions follow a strain or a field, and directions in which it slides are pinned. That can leave one cell's modulus a fifth too high. The moduli are Voigt's averages, an upper bound. Neighbours are counted within 1.32 times the cation's usual distance to its three nearest anions, and their means are over the cations. The mean bond length averages each kind of bond's median. The formation energy is from the elements' crystals and molecules, whose runs had their own cutoff and k-meshes, with no correction. The electrons' responses are plain r²SCAN's. The spectrum is of independent electrons on a finer mesh, with the empty bands raised by HSE06's shift. Tauc's line is fitted where α is 30,000 to 200,000 per cm, and no gap is given where it ends well below the cells' lowest transitions. The index is at 633 nm, from ε∞ in a finite field, with that spectrum's dispersion.", "check_against_measurements": {"summary": "Against measurements on dense films and bulk glasses of oxides and oxynitrides, this method's mean error, and its root-mean-square error in a change, were: density 1% low and 5% (45 cases); Young's modulus 18% low and 21% (29 cases); index 1% high and 3% (34 cases); dielectric constant κ 3% low and 37% (76 cases); Tauc gap 13% low and 23% (31 cases, and 1 with no value). Over amorphous materials of all sorts, they were 1% high and 2% for 50 bond lengths, and 1% high and 13% for 53 coordination numbers. No formation energy or thermal conductivity was compared.", "properties": {"density": {"bar": "met", "least_change_taken_as_resolved": "12%"}, "Young's modulus": {"bar": "missed, with an error in a change of 21% (23% among films), against a bar of 11% and 64% for predicting no change", "least_change_taken_as_resolved": "26%"}, "refractive index": {"bar": "missed, with an error in a change of 4.1% among films, against a bar of 3.5% and 19% for predicting no change", "least_change_taken_as_resolved": "7%"}, "dielectric constant κ": {"bar": "missed, with an error in a change of 37% (45% among films), against a bar of 15% and 90% for predicting no change", "least_change_taken_as_resolved": "57%"}, "Tauc gap": {"bar": "missed, with an error in a change of 23%, against a bar of 9% and 39% for predicting no change", "least_change_taken_as_resolved": "26%"}, "mean bond length": {"bar": "missed, with an error in a change of 2.7% among films, against a bar of 2% and 22% for predicting no change", "least_change_taken_as_resolved": "4%"}, "mean coordination number": {"bar": "missed, with an error in a change of 13% (15% among films), against a bar of 10% and 69% for predicting no change", "least_change_taken_as_resolved": "17%"}}}, "density_g_per_cm3": {"mean": 2.805, "standard_error": 0.025, "cells": 6}, "youngs_modulus_gpa": {"mean": 115.357, "standard_error": 3.663, "cells": 5}, "refractive_index": {"mean": 1.666, "standard_error": 0.005, "cells": 4}, "static_dielectric_constant": {"mean": 7.475, "standard_error": 0.156, "cells": 4}, "tauc_gap_ev": {"mean": 5.635, "standard_error": 0.051, "cells": 4}, "mean_coordination": {"mean": 4.245, "standard_error": 0.014, "cells": 6}, "mean_bond_length_angstrom": {"mean": 1.808, "standard_error": 0.004, "cells": 6}, "formation_energy_ev_per_atom": {"mean": -2.629, "standard_error": 0.005, "cells": 6}, "reuss_lower_bound_on_youngs_modulus_gpa": 107.511, "neighbours": {"Mg": {"N": {"number": 0.756, "median_distance_angstrom": 2.159}, "O": {"number": 3.878, "median_distance_angstrom": 2.032}}, "N": {"Mg": {"number": 1.033, "median_distance_angstrom": 2.159}, "Si": {"number": 2.35, "median_distance_angstrom": 1.715}}, "O": {"Mg": {"number": 1.082, "median_distance_angstrom": 2.032}, "Si": {"number": 1.592, "median_distance_angstrom": 1.638}}, "Si": {"N": {"number": 0.934, "median_distance_angstrom": 1.715}, "O": {"number": 3.099, "median_distance_angstrom": 1.638}}}, "spectrum": {"note": "Near and below the gap it includes the defect states that so fast a quench leaves.", "photon_energy_ev": [4.6, 5.1, 5.6, 6.1, 6.6, 7.1, 7.6, 8.1, 8.6], "epsilon_2": [0.003, 0.011, 0.045, 0.092, 0.201, 0.365, 0.602, 0.918, 1.337]}, "notes_on_the_results": {"remarks": ["Cell 1 gave no elastic constants. They came out unstable, which this method's noise can cause.", "HSE06's highest filled and lowest empty levels at Γ, which may be a defect's, lie 4.65, 4.76, 4.84, 4.48 eV apart in the cells. It puts the six levels on each side of the gap 1.00 eV further apart, on average, than r²SCAN does.", "Tauc's line is fitted to the cells' mean r²SCAN spectrum of independent electrons, raised by that much, where α is 30,000 to 200,000 cm⁻¹. α first reaches 10,000 cm⁻¹ at 5.80 eV and 100,000 cm⁻¹ at 7.50 eV.", "The cells' own indices are 1.658, 1.673, 1.657, 1.676, and those cells' mean density is 2.838 g/cm³."]}, "run_times": ["melt and quench on the learned potential PET-MAD-S 1.6 (with VASP's single points, to correct its pressure), 6 runs (96 to 101 atoms): 5,746 to 6,539 s each on 4 vCPUs (AMD EPYC).", "r²SCAN+rVV10 relaxation in VASP, 6 runs (96 to 101 atoms): 214 to 347 s each on 16 vCPUs (AMD EPYC).", "r²SCAN response to a field in VASP, 4 runs (96 to 101 atoms): 395 to 880 s each on 16 vCPUs (AMD EPYC).", "r²SCAN+rVV10 force constants in VASP, 4 runs (96 to 101 atoms): 366 to 532 s each on 16 vCPUs (AMD EPYC).", "r²SCAN+rVV10 elastic constants in VASP, with no result: 824 s on 16 vCPUs (AMD EPYC).", "HSE06 levels in VASP, 4 runs (96 to 101 atoms): 97 to 117 s each on 16 vCPUs (AMD EPYC).", "r²SCAN optical spectrum in VASP, 4 runs (96 to 101 atoms): 344 to 535 s each on 16 vCPUs (AMD EPYC).", "r²SCAN+rVV10 elastic constants in VASP, 5 runs (96 to 98 atoms): 511 to 577 s each on 16 vCPUs (AMD EPYC)."]}